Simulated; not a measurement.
{"series": "Permittivity and gap: anatase TiO₂ with n times 1 Hf for Ti, in the lowest arrangement found, stress-free", "what_changes": "the share", "about": "These values are gathered from the members' own records, and the series may have further members that aren't given here. A pair of members is compared in the methods that have both. The methods disagree on it if two put it in opposite orders, each by more than any stated margin, and it's otherwise too close to tell if one is within that margin. Signs are counted likewise. A percentage is null where the mean size is within the margin. Agreement between methods doesn't show that they're right.", "quantities": [{"quantity": "1000 over the mean static permittivity", "methods_and_checks": [{"for": ["n = 0"], "about": "DFT in VASP at 0 K, in small ordered cells, from structures that the learned potential PET-MAD proposed. Each functional has its own relaxations. A ferroelectric cell's permittivity is that of one frozen domain. So a dopant or strain that makes it more polar can lower it here, and yet raise it at room temperature, by bringing the Curie point nearer. No such permittivity has a check against measurements. Of the checks against measurements that bear on such cells, r²SCAN+rVV10 passed 1 and missed 2, as the members' records say."}, {"for": ["n = 1 in 16 formula units, Ti₁₅HfO₃₂", "n = 1 in 8 formula units, Ti₇HfO₁₆"], "about": "DFT in VASP at 0 K, in small ordered cells, from structures that the learned potential PET-MAD proposed. Each functional has its own relaxations. A ferroelectric cell's permittivity is that of one frozen domain. So a dopant or strain that makes it more polar can lower it here, and yet raise it at room temperature, by bringing the Curie point nearer. No such permittivity has a check against measurements. Of the checks against measurements that bear on such cells, r²SCAN+rVV10 passed 1 and missed 3, as the members' records say. It missed the check of changes with doping and alloying. A doped cell is one arrangement in one shape of cell, either of which can decide the sign of a change."}], "members": [{"member": "n = 0", "r²SCAN+rVV10": 21.0, "PBEsol": 19.3, "LDA": 22.4}, {"member": "n = 1 in 16 formula units, Ti₁₅HfO₃₂", "r²SCAN+rVV10": 20.0, "PBEsol": 17.9, "LDA": 21.8}, {"member": "n = 1 in 8 formula units, Ti₇HfO₁₆", "r²SCAN+rVV10": 17.9, "PBEsol": 15.2, "LDA": 20.6}], "agreement": {"margin": 0.4, "all methods": {"on_each_member's_sign": {"agree": 3, "disagree": 0}, "on_each_pair's_order": {"agree": 3, "disagree": 0}}, "PBEsol against r²SCAN+rVV10": {"on_each_member's_sign": {"agree": 3, "disagree": 0}, "on_each_pair's_order": {"agree": 3, "disagree": 0}, "mean_difference": -2.17, "mean_absolute_difference_as_percent_of_the_mean_size": 11.0, "mean_absolute_difference_in_changes_between_members_as_percent_of_their_mean_size": 32.3}, "LDA against r²SCAN+rVV10": {"on_each_member's_sign": {"agree": 3, "disagree": 0}, "on_each_pair's_order": {"agree": 3, "disagree": 0}, "mean_difference": 1.97, "mean_absolute_difference_as_percent_of_the_mean_size": 10.0, "mean_absolute_difference_in_changes_between_members_as_percent_of_their_mean_size": 41.9}}}, {"quantity": "the permittivity between fields of ±1 MV/cm along the most polarisable axis", "methods_and_checks": [{"for": ["n = 0"], "about": "DFT in VASP at 0 K, in small ordered cells, from structures that the learned potential PET-MAD proposed. Each functional has its own relaxations. Of the checks against measurements that bear on such cells, r²SCAN+rVV10 passed none and missed 1, as the members' records say."}, {"for": ["n = 1 in 16 formula units, Ti₁₅HfO₃₂", "n = 1 in 8 formula units, Ti₇HfO₁₆"], "about": "DFT in VASP at 0 K, in small ordered cells, from structures that the learned potential PET-MAD proposed. Each functional has its own relaxations. Of the checks against measurements that bear on such cells, r²SCAN+rVV10 passed none and missed 1, as the members' records say. A doped cell is one arrangement in one shape of cell, either of which can decide the sign of a change."}], "members": [{"member": "n = 0", "r²SCAN+rVV10": 57.3, "PBEsol": 62.6, "LDA": 53.1}, {"member": "n = 1 in 16 formula units, Ti₁₅HfO₃₂", "r²SCAN+rVV10": 60.9, "PBEsol": 67.6, "LDA": 55.1}, {"member": "n = 1 in 8 formula units, Ti₇HfO₁₆", "r²SCAN+rVV10": 67.7, "PBEsol": 76.4, "LDA": 59.1}], "agreement": {"margin": 1.8, "all methods": {"on_each_member's_sign": {"agree": 3, "disagree": 0}, "on_each_pair's_order": {"agree": 3, "disagree": 0}}, "PBEsol against r²SCAN+rVV10": {"on_each_member's_sign": {"agree": 3, "disagree": 0}, "on_each_pair's_order": {"agree": 3, "disagree": 0}, "mean_difference": 6.9, "mean_absolute_difference_as_percent_of_the_mean_size": 11.1, "mean_absolute_difference_in_changes_between_members_as_percent_of_their_mean_size": 32.7}, "LDA against r²SCAN+rVV10": {"on_each_member's_sign": {"agree": 3, "disagree": 0}, "on_each_pair's_order": {"agree": 3, "disagree": 0}, "mean_difference": -6.2, "mean_absolute_difference_as_percent_of_the_mean_size": 10.0, "mean_absolute_difference_in_changes_between_members_as_percent_of_their_mean_size": 42.3}}}, {"quantity": "the gap, in eV", "methods_and_checks": [{"for": ["n = 0"], "about": "DFT in VASP at 0 K, in small ordered cells, from structures that the learned potential PET-MAD proposed. Each functional has its own relaxations, but for the hybrids and any G₀W₀, which are on the r²SCAN+rVV10 structures. Of the checks against measurements that bear on such cells, HSE06 passed 1 and missed none, as the members' records say."}, {"for": ["n = 1 in 16 formula units, Ti₁₅HfO₃₂", "n = 1 in 8 formula units, Ti₇HfO₁₆"], "about": "DFT in VASP at 0 K, in small ordered cells, from structures that the learned potential PET-MAD proposed. Each functional has its own relaxations, but for the hybrids and any G₀W₀, which are on the r²SCAN+rVV10 structures. Of the checks against measurements that bear on such cells, HSE06 passed 1 and missed none, as the members' records say. A doped cell is one arrangement in one shape of cell, either of which can decide the sign of a change."}], "members": [{"member": "n = 0", "r²SCAN+rVV10": 2.55, "PBEsol": 2.14, "LDA": 2.11, "HSE06": 3.69, "dielectric-dependent hybrid": 3.5, "G₀W₀": 3.91}, {"member": "n = 1 in 16 formula units, Ti₁₅HfO₃₂", "r²SCAN+rVV10": 2.56, "PBEsol": 2.16, "LDA": 2.13, "HSE06": 3.7, "dielectric-dependent hybrid": 3.55}, {"member": "n = 1 in 8 formula units, Ti₇HfO₁₆", "r²SCAN+rVV10": 2.54, "PBEsol": 2.15, "LDA": 2.12, "HSE06": 3.69, "dielectric-dependent hybrid": 3.58}], "agreement": {"margin": 0.02, "all methods": {"on_each_member's_sign": {"agree": 3, "disagree": 0}, "on_each_pair's_order": {"agree": 0, "disagree": 0, "too_close_to_tell": 3}}, "PBEsol against r²SCAN+rVV10": {"on_each_member's_sign": {"agree": 3, "disagree": 0}, "on_each_pair's_order": {"agree": 0, "disagree": 0, "too_close_to_tell": 3}, "mean_difference": -0.4, "mean_absolute_difference_as_percent_of_the_mean_size": 15.7, "mean_absolute_difference_in_changes_between_members_as_percent_of_their_mean_size": null}, "LDA against r²SCAN+rVV10": {"on_each_member's_sign": {"agree": 3, "disagree": 0}, "on_each_pair's_order": {"agree": 0, "disagree": 0, "too_close_to_tell": 3}, "mean_difference": -0.43, "mean_absolute_difference_as_percent_of_the_mean_size": 16.9, "mean_absolute_difference_in_changes_between_members_as_percent_of_their_mean_size": null}, "HSE06 against r²SCAN+rVV10": {"on_each_member's_sign": {"agree": 3, "disagree": 0}, "on_each_pair's_order": {"agree": 0, "disagree": 0, "too_close_to_tell": 3}, "mean_difference": 1.14, "mean_absolute_difference_as_percent_of_the_mean_size": 44.8, "mean_absolute_difference_in_changes_between_members_as_percent_of_their_mean_size": null}, "dielectric-dependent hybrid against r²SCAN+rVV10": {"on_each_member's_sign": {"agree": 3, "disagree": 0}, "on_each_pair's_order": {"agree": 0, "disagree": 0, "too_close_to_tell": 3}, "mean_difference": 0.993, "mean_absolute_difference_as_percent_of_the_mean_size": 39.0, "mean_absolute_difference_in_changes_between_members_as_percent_of_their_mean_size": null}}}]}